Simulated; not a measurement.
{"property": "capture of carriers at a defect's level", "host": "α-Al₂O₃", "formula": "Al2O3", "space_group": "R-3c", "defect": "C on a site of O next to an interstitial H", "symbol": "C_O–H_i", "level": "(+3/+2)", "series": ["Capture at the levels of C_O–H_i in α-Al₂O₃", "Capture at the (+3/+2) level of C_O in α-Al₂O₃, alone and with a neighbouring defect", "Capture at the (+3/+2) level of H_i in α-Al₂O₃, alone and with a neighbouring defect"], "method": "Every value is calculated by DFT, and not measured, in our plane-wave PAW DFT code. Each is under its method's name: the screened hybrid HSE06; DD-r²SCAN, which is r²SCAN with a share of 1/ε∞ = 0.322 of unscreened exact exchange; the middle-range hybrid HISS; or plain r²SCAN, whose gap is too narrow. The cell has 190 sites, on r²SCAN's lattice, with one mean-value k-point and smooth cutoffs centred on 510 eV (HSE06 and HISS) and 540 eV (DD-r²SCAN and r²SCAN). Each charge's start came from a search of many sites, shapes and spins in r²SCAN and HSE06, on an earlier build, or from further HSE06 relaxations that bettered it. HSE06 relaxed those starts. To find two states that a downhill path joins, one charge's structure is then given the other charge and relaxed. Each method relaxed both states at those spins, and followed each along the line through the minima, with closed shells kept unpolarised. Lower electronic states were searched for at both minima's structures, and not at the other points. The points take a looser SCF tolerance than the default, which moved a test's energy by under 0.2 meV. Where the carrier leaves its orbital on the defect, the difference of the two curves is extended as a straight line. Levels have Kumagai and Oba's correction (Phys. Rev. B 89, 195205), and count from that method's own band edges. The ions beyond the cell are added, as a second vibration that a point charge displaces, to the relaxation energies, Huang–Rhys factors, light, barriers and cross-sections. Cross-sections follow Alkauskas, Yan and Van de Walle (Phys. Rev. B 90, 075202), on each method's anharmonic curves. All take HSE06's electron–phonon coupling with the bands within 26 meV of the edge, uncorrected for the cell's charge, and a point charge's Sommerfeld factor at HSE06's harmonic mean mass. That analysis is by our own code. There is no spin–orbit coupling, dispersion term, vibrational entropy or narrowing of the gap by vibrations.", "lab_check": {"result": "This kind missed most of the marks that were set before it was compared with measurements. Only its levels passed. The figures are HSE06's, mostly for Si, Ge and GaN, and no gate oxide or silicon nitride was checked.", "levels": "Passed in HSE06 and DD-r²SCAN, and missed in the other two. 55 of 57 were found, and missed by 0.13 eV on average (10% of the gap), and by up to 0.67. DD-r²SCAN's missed by 0.13, HISS's by 0.18 and r²SCAN's by 0.28. Differences within a host missed by 0.14 eV, which is 90% of their mean size, though those over 0.2 eV had the right sign in 93% of pairs. The only three in oxides (Ga₂O₃ and ZnO) were all about 0.4 eV too shallow (34 to 71% of their depth). HSE06's gaps of GaN and AlN are 8% too narrow, and the other hybrids' 5 to 16% too wide. Oxides' gaps may be further off.", "relaxation_energies": "Missed. 20 were too large by 0.17 eV on average (53% of the measured mean), as an offset and not a factor, and the other hybrids' were larger still. In GaN about 0.07 eV of that comes from how the measured ones are defined. Changes within a host were good to 28%, and those over 0.1 eV had the right sign in 96% of pairs. Ten phonon energies were 37% too low, largely as they leave out the ions beyond the cell.", "light": "Missed. All 16 energies were too low, by 0.45 eV on average (17%; DD-r²SCAN's missed by 12% and HISS's by 11%) and by up to 1.3 in ZnO, though changes over 0.2 eV within a host all had the right sign. Ten widths in GaN were within 11% on average, but their order was unreliable.", "cross_sections": "Missed badly. 30 of 44 got a value. The 16 that release under three times their relaxation energy were off by a median factor of 10, and by up to 10⁵. The other 14 were off by a median factor of about 6,000, and by up to 10¹⁰ or more, nearly all too low, as were all 7 at attractive centres.", "barriers": "Missed. The cross-sections' own had a value for only 11, which missed by 0.02 eV on average, or as much as their size. Of the 16 classical barriers on the curves, 8 were under 0.1 eV, and the rest were 0.12 to 2.3 eV. So a high barrier or a small cross-section here doesn't show that the real capture is slow."}, "known_error": "A random sample, of 69 levels of 25 defects, was repeated in HSE06 in a cell about twice as large, at one k-point. In gaps over 2 eV the levels moved by 0.3% of the gap on average, the relaxation energies by 1.5% of their mean and the barriers by 5% of theirs. In narrower gaps those were 1.3%, 7% and 27%, the last mostly in a few cases. Cross-sections typically moved under twofold, but at worst by over 10⁵ (in Ge). By the later, fuller set of those repeats, about one in nine distances between the minima, and one in seven Huang–Rhys factors, moved by 10% or more. Searching 26 crossings in all coordinates changed their barriers by about 20% of their mean, and lowered 5 by over 0.1 eV. In a small cell, VASP's HSE06 repeated 172 sums of the two relaxation energies to 0.3% of their mean in the wider gaps, and to 0.5% in the narrower. In one more it ended in another electronic state, and was 55% higher. A barrier that rests on an extended curve is rough. Searching 61 defects again, with three times the random moves, found a lower state at 7 of their 183 stable charges (4%).", "definitions": "Q is the mass-weighted distance along the straight line from the higher charge's minimum (x = 0) to the lower's (x = 1). A charge's relaxation energy is its energy at the other's structure above its own minimum. Its phonon energy is from the cell's curvature along Q about that minimum, and its Huang–Rhys factor counts the phonons in its relaxation. A barrier on the curves is the least classical energy at which the two states meet, with the carrier at its band's edge. Tunnelling or a crossing off the line can make a real activation energy far lower, and a repulsive centre's field adds to it. Marcus's is (released − λ)²/4λ, for the mean relaxation energy λ, where the two are within twofold. A capture is inverted if it releases more than the final charge's relaxation energy. Light's energies are vertical ones, between the level and that band's edge. They're given where they lie in the gap and both charges keep the carrier on the defect, and don't show that it glows. A width is at half height, for a Gaussian. It takes one vibration along the line for all those in the cell, and so is narrower than they would give wherever soft and stiff ones both take part. A cross-section is for direct capture by many phonons alone, into one final structure, and is the coefficient over √(3kT/m), with the density-of-states mass. It leaves out capture through excited or hydrogen-like states, other vibrations, Auger capture and light, so a real one can be far larger. The carrier is taken to be in its band, though many oxides trap holes by themselves. A host's atom between the sites, with an empty site beside it, has sometimes just swung aside by about 1 Å, with its bonds whole. A small v is a vacancy.", "notes_with_values_in_HSE06_unless_they_name_another_method": ["Some of these results are doubtful; see the notes after them."], "band_gap_eV": {"HSE06": 8.11, "DD-r²SCAN": 10.15, "HISS": 9.45, "r²SCAN": 7.15}, "level_above_valence_band_eV": {"HSE06": 2.8, "DD-r²SCAN": 3.73, "HISS": 3.44, "r²SCAN": 1.77}, "distance_between_the_minima_u½Å": {"HSE06": 3.5, "DD-r²SCAN": 3.51, "HISS": 3.52, "r²SCAN": 3.44}, "longest_move_of_an_atom_Å": {"HSE06": 0.66, "DD-r²SCAN": 0.66, "HISS": 0.66, "r²SCAN": 0.66}, "part_of_each_relaxation_energy_from_ions_beyond_the_cell_eV": 0.39, "states": [{"charge": 3, "net_spin_μB": 0, "structure_in_HSE06": "One C lies between the sites, with 1 H at 1.06 Å, 2 O at 1.45 to 1.48 Å and 2 Al at 2.14 to 2.25 Å. One H lies between the sites, with 1 C at 1.06 Å, 1 Al at 1.82 Å and 5 O at 1.84 to 2.08 Å. A 4-fold site of O is empty, 1.34 Å from the C and 1.91 Å from the H. Those two atoms are 1.06 Å apart. Of the host's other atoms, these have drawn apart: Al–O from 1.97 to 2.58 Å.", "relaxation_energy_eV": {"HSE06": 3.05, "DD-r²SCAN": 3.28, "HISS": 3.37, "r²SCAN": 2.61}, "phonon_energy_meV": {"HSE06": 89, "DD-r²SCAN": 91, "HISS": 94, "r²SCAN": 83}, "Huang_Rhys_factor": {"HSE06": 33.0, "DD-r²SCAN": 35.0, "HISS": 35.0, "r²SCAN": 30.0}}, {"charge": 2, "net_spin_μB": 1, "structure_in_HSE06": "One C lies 0.77 Å from a 4-fold site of O, with 1 H at 1.08 Å, 1 O at 1.45 Å and 3 Al at 2.03 to 2.19 Å. One H lies between the sites, with 1 C at 1.08 Å, 3 O at 1.70 to 2.00 Å and 1 Al at 1.81 Å. Those two atoms are 1.08 Å apart. Of the host's other atoms, these have drawn apart: Al–O from 1.97 to 2.72 Å.", "relaxation_energy_eV": {"HSE06": 4.1, "DD-r²SCAN": 4.4, "HISS": 4.4, "r²SCAN": 4.16}, "phonon_energy_meV": {"HSE06": 58, "DD-r²SCAN": 60, "HISS": 60, "r²SCAN": 57}, "Huang_Rhys_factor": {"HSE06": 67.0, "DD-r²SCAN": 71.0, "HISS": 70.0, "r²SCAN": 69.0}}], "electron_capture": {"reaction": "C_O–H_i(+3) + e⁻ → C_O–H_i(+2)", "centre": "attractive", "energy_released_eV": {"HSE06": 5.31, "DD-r²SCAN": 6.41, "HISS": 6.01, "r²SCAN": 5.38}, "barrier_rests_on_an_extended_curve_in": "HSE06, DD-r²SCAN and HISS", "barrier_on_the_curves_eV": {"r²SCAN": "not found, as the level stops moving"}, "Marcus's_barrier_eV": {"HSE06": 0.21, "DD-r²SCAN": 0.43, "HISS": 0.29, "r²SCAN": 0.3}, "emitted_light_eV": {"HSE06": 1.21, "DD-r²SCAN": 2.02, "HISS": 1.61, "r²SCAN": 1.23}, "its_width_at_0_K_eV": {"r²SCAN": 0.67}, "absorbed_light_that_frees_the_carrier_eV": {"DD-r²SCAN": 9.7, "HISS": 9.38}, "direct_multiphonon_cross_section_at_300_K_cm²": {"HSE06": 5.1e-14, "DD-r²SCAN": 1.6e-15, "HISS": 1.7e-14}, "its_range_among_the_hybrids_in_decades": 1.5, "in_HSE06": {"coupling_eV_per_u½Å": 0.034, "coupling_taken_at": "C_O–H_i(+2)", "Sommerfeld_factor_at_300_K": 30.0, "coefficient_at_300_K_cm³_per_s": 9.6e-07, "cross_section_cm²": {"150 K": 9.6e-14, "450 K": 3.9e-14}, "its_activation_energy_near_300_K_eV": -0.02}}, "hole_capture": {"reaction": "C_O–H_i(+2) + h⁺ → C_O–H_i(+3)", "centre": "repulsive", "energy_released_eV": {"HSE06": 2.8, "DD-r²SCAN": 3.73, "HISS": 3.44, "r²SCAN": 1.77}, "barrier_on_the_curves_eV": {"HSE06": 0.02, "DD-r²SCAN": 0.06, "HISS": 0.0}, "Marcus's_barrier_eV": {"HSE06": 0.04, "DD-r²SCAN": 0.0, "HISS": 0.01, "r²SCAN": 0.19}, "emitted_light_eV": {"DD-r²SCAN": 0.45, "HISS": 0.07}, "absorbed_light_that_frees_the_carrier_eV": {"HSE06": 6.9, "DD-r²SCAN": 8.13, "HISS": 7.83, "r²SCAN": 5.92}, "doubts_on_the_cross_section": "The coupling along the line is very weak, as it is where symmetry forbids it, so other vibrations, or a band just past the edge, may carry the capture. The coupling was taken at a minimum beyond the stretch over which the curves follow one orbital, so it may be another orbital's. A point charge overstates the repulsion of so heavy or weakly screened a carrier.", "direct_multiphonon_cross_section_at_300_K_cm²": {"HSE06": 6.3e-23, "DD-r²SCAN": 2.4e-23, "HISS": 8.1e-23, "r²SCAN": "under 1e-24"}, "its_range_among_the_hybrids_in_decades": 0.5, "in_HSE06": {"coupling_eV_per_u½Å": 0.0007, "coupling_taken_at": "C_O–H_i(+3)", "Sommerfeld_factor_at_300_K": 5.9e-06, "coefficient_at_300_K_cm³_per_s": 5e-16, "cross_section_cm²": {"150 K": 1.7e-24, "450 K": 3.2e-22}, "its_activation_energy_near_300_K_eV": 0.11}}, "agreement_between_methods": {"the_level_lies": {"in the gap's lower half": "HSE06, DD-r²SCAN, HISS and r²SCAN"}, "the_lower_barrier_on_the_curves_is": {"the hole's": "HSE06, DD-r²SCAN and HISS"}, "the_electron's_capture_is": {"inverted": "HSE06, DD-r²SCAN, HISS and r²SCAN"}, "the_hole's_capture_is": {"not inverted": "HSE06 and r²SCAN", "inverted": "DD-r²SCAN and HISS"}, "range_of_λ_among_the_hybrids_as_percent_of_its_mean": 8}, "atoms_in_HSE06": {"orbital_that_takes_the_carrier": "By Löwdin's projections at x = 0.5 and one k-point, which can make like atoms differ, it has 52% on C1 (mostly p) and 22% on O2 (mostly p), and 0% on the half of the atoms that is furthest from the defect.", "bonds_and_near_distances_that_change_most_Å_from_+3_to_+2": ["O2–C1 1.480 → 2.398", "Al1–C1 2.422 → 2.139", "Al8–O2 2.228 → 1.990", "Al3–C1 2.253 → 2.025", "Al6–O2 2.015 → 1.869", "Al7–O1 2.242 → 2.128"], "columns": "atom | place at x = 0, in Å from the defect's middle | move to x = 1, in Å | moments at x = 0 and 1, in μB | Bader charges likewise", "nearest_atoms": ["C1 | -0.10 0.05 0.48 | 0.16 0.37 -0.52 | 0.00 0.51 | 0.14 -0.55", "H1 | 0.39 -0.83 0.16 | -0.59 0.20 -0.18 | 0.00 0.03 | 0.07 0.13", "O1 | 0.95 0.60 1.32 | 0.00 -0.03 -0.23 | 0.00 0.07 | -1.44 -1.43", "O2 | -1.05 -0.58 1.42 | -0.26 -0.07 0.19 | 0.00 0.08 | -1.43 -1.67", "Al1 | 0.51 -0.90 -1.66 | 0.05 0.01 0.01 | 0.00 0.06 | 2.58 2.57", "O3 | -0.48 -2.19 -0.72 | 0.02 0.02 0.03 | 0.00 0.00 | -1.71 -1.70", "O4 | 2.11 -0.84 -0.69 | 0.04 -0.02 -0.01 | 0.00 0.04 | -1.71 -1.70", "Al2 | -2.12 0.73 0.25 | 0.03 -0.05 0.08 | 0.00 0.05 | 2.56 2.56", "O5 | 1.17 -2.17 1.54 | -0.03 0.00 -0.03 | 0.00 0.00 | -1.71 -1.72", "Al3 | 0.36 2.25 0.73 | -0.04 0.04 -0.01 | 0.00 0.02 | 2.58 2.58", "Al4 | 0.51 2.13 -2.09 | 0.02 -0.05 0.07 | 0.00 0.02 | 2.57 2.58", "Al5 | 0.49 -0.81 2.58 | -0.13 0.03 -0.15 | 0.00 0.01 | 2.59 2.59", "O6 | 1.78 1.99 -0.64 | 0.10 0.08 -0.03 | 0.00 0.02 | -1.72 -1.71", "O7 | 1.14 0.54 -2.75 | 0.04 -0.01 -0.04 | 0.00 0.02 | -1.72 -1.72", "Al6 | -1.97 -2.18 0.61 | -0.02 0.04 0.10 | 0.00 0.00 | 2.59 2.59", "Al7 | 2.85 0.66 0.13 | -0.01 0.02 -0.01 | 0.00 0.01 | 2.59 2.59", "Al8 | -1.97 0.76 2.95 | -0.01 -0.08 -0.02 | 0.00 0.00 | 2.59 2.59"]}, "curves_in_HSE06": {"columns": "x | Q in u½Å | the cell's energy in eV above its own minimum, of C_O–H_i(+3) | of C_O–H_i(+2). Brackets mark a point that the curve leaves out, as one charge's electrons are changing their state there or before it, and a dash one that wasn't obtained.", "points": ["-0.37 | -1.29 | 2.663 | (6.785)", "-0.29 | -1.02 | 1.448 | (5.520)", "-0.21 | -0.72 | 0.631 | (4.650)", "-0.14 | -0.49 | 0.257 | (4.222)", "0.00 | 0.00 | 0.000 | (3.704)", "0.17 | 0.58 | 0.230 | 2.885", "0.33 | 1.17 | 0.714 | 1.897", "0.50 | 1.75 | 1.244 | 1.095", "0.67 | 2.33 | 1.732 | 0.509", "0.83 | 2.91 | 2.182 | 0.134", "1.00 | 3.50 | 2.658 | 0.000", "1.17 | 4.10 | 3.255 | 0.153", "1.34 | 4.69 | 3.998 | 0.601", "1.52 | 5.32 | 4.997 | 1.393", "1.71 | 5.99 | (6.334) | 2.593"]}, "host_crystal": {"primitive_cell_Å": ["-4.7596 0.0000 0.0000", "2.3798 -4.1219 0.0000", "-2.3798 1.3740 4.3321"], "supercell_matrix": [[-2, -3, -1], [0, 2, -1], [3, 0, -1]], "nearest_image_Å": 12.7, "means_over_directions_in_r²SCAN": {"optical_permittivity": 3.1, "static_permittivity": 10.1, "mean_longitudinal_optical_phonon_meV": 108}, "masses_of_one_band_and_valley_in_HSE06": {"electron": {"density_of_states": 0.38, "harmonic_mean": 0.38}, "hole": {"density_of_states": 2.1, "harmonic_mean": 0.9}}}, "notes_on_the_results": {"notes_with_values_in_HSE06_unless_they_name_another_method": ["In C_O–H_i(+3), C has left its site.", "This C_O–H_i(+2) lies 0.04 eV above the lowest that was found at that charge. The level between the two charges' lowest states is at 2.76 eV from the valence band's edge.", "C_O–H_i(+2) is never the lowest charge (a negative U), by at least 0.42 eV: +3 and +1 are equal at 2.34 eV from the valence band's edge.", "In HSE06, DD-r²SCAN and HISS the carrier changes its orbital on the defect between the minima. The curves keep to one orbital, so barriers beyond that change are less sure.", "In HSE06, DD-r²SCAN, HISS and r²SCAN an atom moves by over 0.6 Å, so one straight vibration describes the change only roughly.", "In r²SCAN the level stops moving along the line before it reaches the conduction band. An excited state, which an extended curve may follow, or other motions could still take it there, so this doesn't show that electrons are captured slowly.", "In r²SCAN the carrier moves to other atoms on the way to the conduction band, and the curves follow it. Its first orbital might still reach the band."]}, "run_times": ["HSE06 relaxation and search for lower electronic states in our DFT code, 3 runs (191 atoms): 23 to 37 s each on one H100.", "HSE06 in our DFT code: both charges' relaxations, the points of both curves, and the searches for lower electronic states (191 atoms): 164 s on one H100.", "HSE06 relaxation of the perfect supercell, and band edges in the primitive cell, in our DFT code (190 atoms): 22 s on one H200.", "HSE06 electron–phonon couplings with the band edges in our DFT code (191 atoms): 110 s on one H100.", "DD-r²SCAN in our DFT code: both charges' relaxations, the points of both curves, and the searches for lower electronic states (191 atoms): 222 s on one H100.", "DD-r²SCAN relaxation of the perfect supercell, and band edges in the primitive cell, in our DFT code (190 atoms): 14 s on one H200.", "HISS in our DFT code: both charges' relaxations, the points of both curves, and the searches for lower electronic states (191 atoms): 215 s on one H100.", "HISS relaxation of the perfect supercell, and band edges in the primitive cell, in our DFT code (190 atoms): 28 s on one H200.", "r²SCAN in our DFT code: both charges' relaxations, the points of both curves, and the searches for lower electronic states (191 atoms): 705 s on 32 vCPUs (Intel Xeon 6975P-C).", "r²SCAN relaxation of the perfect supercell, and band edges in the primitive cell, in our DFT code (190 atoms): 12 s on 32 vCPUs (AMD EPYC)."]}